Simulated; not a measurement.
{"material": "amorphous Sm₀.₇Sr₀.₃O₁.₃₅ on 4H-SiC", "family": "amorphous insulators on GaN and silicon carbide", "design": {"channel": "4H-SiC", "host": "Sm", "guest": "Sr", "share": 0.3, "nitrogen": 0}, "what": "one cell of amorphous Sm₀.₇Sr₀.₃O₁.₃₅", "formula": "Sm28Sr12O54", "method": "Quenched from the melt with the learned potential PET-MAD, which also gave the vibrations, and relaxed with its cell in r²SCAN (our DFT code). The gap with vibrations is from one snapshot, so its difference from the gap at rest is noisy. A gap is at Γ. It passes over one filled level for every 20 anions, and up to as many empty ones that are spread over fewer than ten atoms. The optical permittivity is from r²SCAN in VASP.", "check_against_measurements": {"summary": "Barriers for holes were compared with 18 photoemission values from three groups, mostly of simple oxides on GaN. A change of insulator within one group's values was 0.63 eV off, against 1.03 eV for predicting no change, but among the metal oxides alone it was hardly better than predicting no change. Barriers for electrons failed the same check (1.6 eV off, no better than no change), and oxynitrides, the interface's own dipole and the other properties are unchecked.", "properties": {"barrier for holes": {"bar": "missed, with an error in a change of 0.63 eV, where 0.5 was allowed and predicting no change gives 1.03", "least_change_taken_as_resolved": "0.65 eV"}}, "failed": {"barrier for electrons": "an error in a change of 1.63 eV, against a bar of 0.50 and 1.60 for predicting no change"}}, "known_limit": "Against 12 measured cases on GaN and SiC, ten of this method's conduction edges were within about 0.8 eV, as often high as low. MgO's was about 3 eV too low, and that of an oxide of Al and Ti 1.5 eV too high. So a change in the barrier for electrons between insulators was no better than predicting none. Where our DFT code holds a lanthanide's 4f shell in the core, it uses pslibrary's PAW files with an added f projector. That projector was set by agreement with VASP, so a repeat in VASP isn't wholly independent.", "caveats": ["The learned potential treated Sm as Y. DFT has Sm with its 4f shell in the core, so the edges leave out any 4f levels.", "By our own rule, a cell is partly crystallised if its cations' strongest Bragg peak is over half a perfect crystal's. Glassy ones have 0.15 to 0.4 of it, and some lie between.", "The hybrid's gaps of these glasses can miss those of real films by about 2 eV either way. Silica's is 9.9 eV against a measured 8.9 (Afanas'ev and Stesmans, 2000), and MgO's barriers on GaN are 2.3 eV for holes and 0.1 for electrons, against a measured 1.2 and 2.8 (Supardan and colleagues, 2019)."], "quench_ps": 13.8, "partly_crystallised": false, "density_g_cm3": 5.822, "optical_permittivity_zz": 3.549, "gap_ev": {"r2scan": 3.293, "hse06": 4.237, "dielectric_dependent_pbe0": 5.237, "dielectric_dependent_pbe0_with_vibrations": 5.064}, "cations": {"Sm": {"anions_around": 5.643, "median_bond_angstrom": 2.319}, "Sr": {"anions_around": 5.0, "median_bond_angstrom": 2.489}}, "largest_force_left_ev_angstrom": 0.051, "structure_from_learned_potential": {"lattice_angstrom": [[11.737, 0.0, 0.0], [0.0, 11.737, 0.0], [0.0, 0.0, 11.737]], "sites_fractional": [["Sm", 0.1698, 0.567, 0.6097], ["Sr", 0.8746, 0.7053, 0.9328], ["Sr", 0.2804, 0.7522, 0.3016], ["Sm", 0.8182, 0.6828, 0.2304], ["Sr", 0.9709, 0.7679, 0.4568], ["Sm", 0.3452, 0.4667, 0.8865], ["Sm", 0.2309, 0.3028, 0.408], ["Sm", 0.23, 0.4702, 0.1415], ["O", 0.2818, 0.1756, 0.5542], ["Sm", 0.3889, 0.7466, 0.5969], ["O", 0.8899, 0.2609, 0.2913], ["O", 0.0867, 0.3302, 0.058], ["Sm", 0.3917, 0.3242, 0.6434], ["Sr", 0.6972, 0.839, 0.7006], ["O", 0.9586, 0.2256, 0.8304], ["O", 0.7832, 0.0418, 0.3622], ["O", 0.1856, 0.5354, 0.9684], ["Sm", 0.7163, 0.4027, 0.283], ["O", 0.8175, 0.8987, 0.8581], ["Sr", 0.1104, 0.2105, 0.6756], ["Sm", 0.8843, 0.5142, 0.6419], ["O", 0.2019, 0.9325, 0.2337], ["Sm", 0.6637, 0.3381, 0.5508], ["O", 0.477, 0.5935, 0.9355], ["O", 0.0445, 0.2835, 0.4881], ["Sr", 0.1481, 0.7076, 0.8578], ["Sr", 0.4242, 0.0323, 0.6164], ["O", 0.1081, 0.0582, 0.02], ["Sm", 0.1566, 0.9171, 0.6235], ["Sm", 0.6691, 0.6194, 0.4805], ["O", 0.8765, 0.4993, 0.2287], ["Sm", 0.2516, 0.0267, 0.3805], ["O", 0.8676, 0.0224, 0.0891], ["Sm", 0.2196, 0.1985, 0.0793], ["O", 0.5825, 0.0946, 0.1452], ["O", 0.8001, 0.1703, 0.58], ["Sr", 0.583, 0.8647, 0.3614], ["Sm", 0.2345, 0.979, 0.8959], ["O", 0.5047, 0.695, 0.4588], ["Sm", 0.7884, 0.2168, 0.7682], ["O", 0.4061, 0.3507, 0.3532], ["O", 0.139, 0.4188, 0.2945], ["O", 0.2889, 0.8255, 0.9746], ["O", 0.6406, 0.2518, 0.3675], ["O", 0.0047, 0.5605, 0.5027], ["O", 0.7531, 0.3894, 0.7098], ["O", 0.9835, 0.7675, 0.2477], ["O", 0.0713, 0.0114, 0.4727], ["O", 0.3426, 0.3508, 0.0506], ["O", 0.2814, 0.4285, 0.5355], ["Sm", 0.9587, 0.0246, 0.9057], ["Sm", 0.4756, 0.1987, 0.2797], ["O", 0.5331, 0.7273, 0.7163], ["O", 0.7293, 0.3115, 0.1195], ["Sm", 0.9768, 0.4252, 0.378], ["O", 0.0918, 0.7554, 0.637], ["O", 0.0324, 0.5373, 0.748], ["O", 0.2771, 0.1739, 0.2602], ["Sr", 0.5243, 0.6441, 0.1328], ["Sr", 0.4126, 0.9505, 0.1041], ["O", 0.3035, 0.8949, 0.4987], ["O", 0.344, 0.1072, 0.9698], ["O", 0.5367, 0.4694, 0.5605], ["Sm", 0.0658, 0.412, 0.882], ["O", 0.4662, 0.0578, 0.3906], ["O", 0.7453, 0.76, 0.0815], ["O", 0.7656, 0.6476, 0.6511], ["O", 0.3507, 0.5731, 0.2333], ["O", 0.4781, 0.3638, 0.8044], ["O", 0.7007, 0.1191, 0.8934], ["O", 0.771, 0.7484, 0.398], ["O", 0.5974, 0.9374, 0.5625], ["O", 0.9099, 0.4923, 0.9602], ["Sm", 0.039, 0.9106, 0.1399], ["Sm", 0.7625, 0.1365, 0.2001], ["O", 0.4587, 0.8068, 0.2239], ["O", 0.5449, 0.2059, 0.6076], ["O", 0.3059, 0.6257, 0.7413], ["Sm", 0.9065, 0.3742, 0.095], ["O", 0.6417, 0.5679, 0.2895], ["Sm", 0.7022, 0.9464, 0.9941], ["Sm", 0.6499, 0.0898, 0.4846], ["Sr", 0.5269, 0.2205, 0.9632], ["Sm", 0.4058, 0.5262, 0.4132], ["O", 0.5398, 0.8839, 0.9465], ["O", 0.0271, 0.8431, 0.9673], ["O", 0.3153, 0.8915, 0.7381], ["O", 0.096, 0.019, 0.7688], ["Sm", 0.4298, 0.7613, 0.8671], ["O", 0.7865, 0.4539, 0.4643], ["O", 0.2252, 0.3559, 0.7727], ["Sr", 0.5983, 0.5341, 0.7678], ["Sm", 0.9295, 0.1394, 0.4394], ["O", 0.2768, 0.6491, 0.4815]]}, "structure_after_r2scan": {"lattice_angstrom": [[11.833, 0.134, -0.287], [0.134, 12.295, 0.236], [-0.287, 0.236, 12.023]], "sites_fractional": [["Sm", 0.1728, 0.5632, 0.6275], ["Sr", 0.8746, 0.6785, 0.9285], ["Sr", 0.2711, 0.7515, 0.2905], ["Sm", 0.8201, 0.6819, 0.2334], ["Sr", 0.9783, 0.7452, 0.4632], ["Sm", 0.355, 0.4941, 0.8805], ["Sm", 0.2184, 0.2924, 0.4168], ["Sm", 0.2547, 0.4367, 0.1635], ["O", 0.2856, 0.1874, 0.5795], ["Sm", 0.3835, 0.7489, 0.5947], ["O", 0.8849, 0.2681, 0.304], ["O", 0.1019, 0.3154, 0.0503], ["Sm", 0.3943, 0.3298, 0.6515], ["Sr", 0.7069, 0.8165, 0.673], ["O", 0.9658, 0.3232, 0.7661], ["O", 0.7754, 0.0563, 0.3616], ["O", 0.2107, 0.5272, 0.9872], ["Sm", 0.7157, 0.4005, 0.2714], ["O", 0.8068, 0.8552, 0.8426], ["Sr", 0.1209, 0.2299, 0.6848], ["Sm", 0.8889, 0.4943, 0.6663], ["O", 0.2081, 0.9392, 0.2099], ["Sm", 0.6558, 0.3367, 0.5468], ["O", 0.4917, 0.607, 0.9403], ["O", 0.0432, 0.2825, 0.5014], ["Sr", 0.1545, 0.7056, 0.8787], ["Sr", 0.425, 0.0356, 0.6105], ["O", 0.0929, 0.0417, 0.0003], ["Sm", 0.1563, 0.9292, 0.612], ["Sm", 0.6726, 0.6097, 0.4723], ["O", 0.876, 0.5049, 0.2407], ["Sm", 0.255, 0.0199, 0.3616], ["O", 0.8591, 0.9948, 0.1086], ["Sm", 0.2064, 0.1697, 0.0831], ["O", 0.5736, 0.1148, 0.139], ["O", 0.7966, 0.1789, 0.5793], ["Sr", 0.5713, 0.8613, 0.3742], ["Sm", 0.2339, 0.9807, 0.8842], ["O", 0.5014, 0.6911, 0.4626], ["Sm", 0.8113, 0.2265, 0.7608], ["O", 0.3689, 0.3672, 0.3293], ["O", 0.1116, 0.4018, 0.2803], ["O", 0.2927, 0.8282, 0.9673], ["O", 0.619, 0.268, 0.3619], ["O", 0.0012, 0.5538, 0.5261], ["O", 0.7318, 0.3866, 0.7135], ["O", 0.9938, 0.761, 0.2612], ["O", 0.0835, 0.0246, 0.4529], ["O", 0.3694, 0.3039, 0.0917], ["O", 0.2718, 0.4284, 0.5299], ["Sm", 0.9498, 0.9826, 0.879], ["Sm", 0.457, 0.2183, 0.2622], ["O", 0.5379, 0.7325, 0.7166], ["O", 0.7549, 0.3119, 0.1153], ["Sm", 0.9707, 0.4285, 0.398], ["O", 0.1016, 0.7666, 0.6283], ["O", 0.027, 0.5724, 0.7732], ["O", 0.2563, 0.1802, 0.2672], ["Sr", 0.5099, 0.651, 0.1415], ["Sr", 0.4241, 0.9551, 0.1031], ["O", 0.3097, 0.8983, 0.4975], ["O", 0.3343, 0.105, 0.9641], ["O", 0.5211, 0.4631, 0.5665], ["Sm", 0.0736, 0.4261, 0.8907], ["O", 0.4575, 0.0652, 0.3771], ["O", 0.7538, 0.75, 0.0722], ["O", 0.7559, 0.6229, 0.6547], ["O", 0.3426, 0.5814, 0.2336], ["O", 0.4761, 0.3683, 0.8194], ["O", 0.7919, 0.0873, 0.8823], ["O", 0.7703, 0.7458, 0.4042], ["O", 0.5973, 0.9421, 0.5576], ["O", 0.9279, 0.4916, 0.984], ["Sm", 0.0287, 0.9, 0.1372], ["Sm", 0.7598, 0.134, 0.1874], ["O", 0.4518, 0.8106, 0.2281], ["O", 0.5397, 0.205, 0.6071], ["O", 0.3107, 0.6358, 0.7519], ["Sm", 0.9393, 0.3755, 0.1273], ["O", 0.6463, 0.5724, 0.2815], ["Sm", 0.7201, 0.9192, 0.9873], ["Sm", 0.6394, 0.0968, 0.4759], ["Sr", 0.4993, 0.2233, 0.969], ["Sm", 0.3907, 0.5272, 0.4194], ["O", 0.5392, 0.8995, 0.958], ["O", 0.0166, 0.8202, 0.971], ["O", 0.3206, 0.9046, 0.7326], ["O", 0.0796, 0.0287, 0.7512], ["Sm", 0.4441, 0.7751, 0.8667], ["O", 0.7828, 0.4466, 0.4627], ["O", 0.2257, 0.3977, 0.7598], ["Sr", 0.598, 0.5352, 0.7607], ["Sm", 0.9267, 0.1444, 0.4433], ["O", 0.265, 0.6502, 0.483]]}, "run_times": ["r²SCAN and HSE06 on the channel's crystal in our DFT code (8 atoms): 8 s on 16 vCPUs (Intel Xeon).", "melt, quench and vibrations of the glass with PET-MAD, 6 runs (94 atoms): 1,532 to 1,611 s each on 4 vCPUs (AMD EPYC).", "r²SCAN relaxation of the glass in our DFT code, 6 runs (94 atoms): 260 to 759 s each on 16 vCPUs (Intel Xeon).", "levels of the glass in our DFT code, once with HSE06 and twice with dielectric-dependent PBE0, 6 runs (94 atoms): 400 to 772 s each on 16 vCPUs (Intel Xeon).", "melt and quench of the insulator on the channel with PET-MAD, 10 runs (267 atoms): 1,070 to 1,434 s each on 16 vCPUs (AMD EPYC).", "r²SCAN relaxation of the stack in our DFT code, 10 runs (363 atoms): 288 to 901 s each on 16 vCPUs (Intel Xeon)."]}